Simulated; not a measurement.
{"formula": "Co2SbAs", "space_group": "Pmmn", "property": "Bader charges", "method": {"name": "r²SCAN, with Bader's analysis of the density", "program": "our DFT code", "known_error": "In our tests on over 100 crystals, our DFT code's and VASP's mean charges of an element differed by 0.01 e in the median, and by about 0.3 e at most, in perchlorates, where our DFT code's match a calculation with all the electrons."}, "notes": ["A Bader charge is not an oxidation state: in a salt it's usually smaller, and in an alloy it also counts how the atoms share the space.", "Our own script averages the atoms' charges, and gives any maximum of the density on a bond between two like atoms of a non-metal or metalloid to those atoms.", "Electrons between the atoms, as in an electride, count as an atom's unless the density has a maximum there.", "The values leave out spin–orbit coupling.", "The remaining notes are on the crystal's structure and ground state.", "r²SCAN puts the magnetic metals Cr, Fe and Co too low in energy beside many of their compounds, so one that has been made can seem unstable, most of all where that element is among its competing phases."], "caution": "The crystal's structure or ground state is in some doubt; see the notes after the results.", "values": {"mean_charges_e": {"Co": 0.02, "Sb": 0.21, "As": -0.25}, "mean_basin_volumes_Å3": {"Co": 11.5, "Sb": 20.3, "As": 16.9}}, "structure": {"origin_choice": 2, "cell": {"a": 3.708, "b": 5.106, "c": 6.367}, "sites": [["Co", "4e", 0.25, 0.0055, 0.2238], ["Sb", "2a", 0.25, 0.25, 0.5844], ["As", "2b", 0.25, 0.75, 0.9148]], "relaxed_in": "r²SCAN", "starting_structure": "a calculated one from the Open Quantum Materials Database"}, "ground_state": {"method": "r²SCAN", "program": "our DFT code", "energy_above_hull_meV_per_atom": 64, "magnetic_order": "antiferromagnetic"}, "notes_on_the_results": {"notes": ["The remaining notes are on the crystal's structure and ground state.", "Learned potentials relaxed some other structures of this formula and put them higher, and DFT didn't calculate them, so one may still be lower.", "DFT often gives a metal weak moments that the real one lacks, so this one's may not be real.", "In its magnetic order, a distortion strains the crystal by up to 0.2%, which is averaged out in the structure that is given."]}, "run_times": {"this_property": ["Our DFT code, r²SCAN single point with Bader charges (16 atoms, 384 k-points, spin-polarised): 70 s on 16 vCPUs (AMD EPYC)."]}}